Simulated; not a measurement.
{"formula": "CuFe2(P2O7)2", "space_group": "P2_1/c", "property": "electric field gradients and quadrupole couplings", "method": {"name": "r²SCAN+U (U = 2.5 eV on Fe)", "program": "dft", "known_error": "In our tests on 74 crystals, none a known magnet or with a U, 83 quadrupole couplings lay typically 10% from the measured ones, but small ones can be far off, and in four salts with nearly degenerate d orbitals Fe's Mössbauer splittings were mostly 1.6 to 3 times too large."}, "notes": ["The gradients are for atoms at rest. Vzz is the tensor's principal value of largest size. A coupling is the size of eQVzz/h, for the isotope's tabulated quadrupole moment Q (Stone, IAEA, INDC(NDS)-0833, 2021). A site's number counts its element's sites in the structure's order.", "The gradients are those of the magnetic state, whose order, uneven filling of the orbitals or slight distortion can give a site a gradient or an asymmetry that the structure's symmetry forbids. Where it makes a site's atoms differ, the largest is given. An NQR line leaves out the hyperfine field of that order, which would split it.", "The remaining notes are on the crystal's structure and ground state.", "r²SCAN+U can choose the wrong magnetic order, or give one to a crystal that really has none."], "caution": "Some of these results are doubtful; see the notes after them.", "values": {"sites": {"Cu": {"Vzz_1e21_V_per_m2": -9.42, "asymmetry": 0.08, "Vzz_axis": "at 87° to its shortest bond (to O)", "isotope": "63Cu", "quadrupole_coupling_size_MHz": 50.1, "highest_NQR_line_MHz": 25.1}, "Fe": {"Vzz_1e21_V_per_m2": 2.39, "asymmetry": 0.66}, "P1": {"Vzz_1e21_V_per_m2": 4.63, "asymmetry": 0.55}, "P2": {"Vzz_1e21_V_per_m2": 4.7, "asymmetry": 0.52}, "O1": {"Vzz_1e21_V_per_m2": 9.75, "asymmetry": 0.22, "isotope": "17O", "quadrupole_coupling_size_MHz": 6.04, "highest_NQR_line_MHz": 1.79}, "O2": {"Vzz_1e21_V_per_m2": -8.99, "asymmetry": 0.88, "isotope": "17O", "quadrupole_coupling_size_MHz": 5.57, "highest_NQR_line_MHz": 1.5}, "O3": {"Vzz_1e21_V_per_m2": 10.6, "asymmetry": 0.06, "isotope": "17O", "quadrupole_coupling_size_MHz": 6.54, "highest_NQR_line_MHz": 1.96}, "O4": {"Vzz_1e21_V_per_m2": 9.5, "asymmetry": 0.93, "isotope": "17O", "quadrupole_coupling_size_MHz": 5.88, "highest_NQR_line_MHz": 1.57}, "O5": {"Vzz_1e21_V_per_m2": 13.5, "asymmetry": 0.5, "isotope": "17O", "quadrupole_coupling_size_MHz": 8.33, "highest_NQR_line_MHz": 2.39}, "O6": {"Vzz_1e21_V_per_m2": 10.4, "asymmetry": 0.08, "isotope": "17O", "quadrupole_coupling_size_MHz": 6.41, "highest_NQR_line_MHz": 1.92}, "O7": {"Vzz_1e21_V_per_m2": 9.89, "asymmetry": 0.21, "isotope": "17O", "quadrupole_coupling_size_MHz": 6.12, "highest_NQR_line_MHz": 1.82}}}, "structure": {"cell": {"a": 6.61, "b": 5.182, "c": 16.807, "beta": 111.15}, "sites": [["Cu", "2a", 0, 0, 0], ["Fe", "4e", 0.2168, 0.2455, 0.8801], ["P", "4e", 0.1143, 0.2485, 0.6678], ["P", "4e", 0.4507, 0.2237, 0.5949], ["O", "4e", 0.018, 0.5274, 0.8827], ["O", "4e", 0.0382, 0.5061, 0.6185], ["O", "4e", 0.1267, 0.223, 0.2579], ["O", "4e", 0.2588, 0.1989, 0.013], ["O", "4e", 0.3576, 0.2183, 0.6707], ["O", "4e", 0.3698, 0.5815, 0.3808], ["O", "4e", 0.4787, 0.0495, 0.4128]], "relaxed_in": "r²SCAN+U (U = 2.5 eV on Fe)", "starting_structure": "a measured one from the Crystallography Open Database"}, "ground_state": {"method": "r²SCAN+U", "program": "dft", "energy_above_hull_meV_per_atom": 0, "magnetic_order": "ferrimagnetic", "kind_of_order_is_decided_in_this_method": false}, "notes_on_the_results": {"notes": ["Among the atoms of Cu, Vzz lies along 2 different directions.", "By Löwdin's projections, Cu's d orbitals hold 9.27 electrons, and dxy + dx²−y² − (dxz + dyz)/2 − dz² is −0.62, with z along the axis of Vzz. These counts move charge from anions to cations, so they compare only between sites with like neighbours, and to about 0.03 electron. A positive imbalance makes Vzz more positive, but uneven p orbitals, which aren't counted, often outweigh it.", "Where the asymmetry is near 1, Vzz's sign and axis say little.", "The remaining notes are on the crystal's structure and ground state.", "The magnetic order is undecided, since the lowest states are too close to rank with confidence.", "The crystal has moments on Cu, which has no U, and in our tests on such compounds the gap in r²SCAN+U was typically a third of HSE06's."]}, "run_times": {"this_property": ["r²SCAN+U single point with electric field gradients (42 atoms, 96 k-points, spin-polarised): 93 s on 16 vCPUs (AMD EPYC).", "r²SCAN+U single point (42 atoms, 96 k-points, spin-polarised): 1.8 min on 16 vCPUs (AMD EPYC).", "Together these used 53 vCPU-minutes."]}}